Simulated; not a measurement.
{"formula": "HfS2", "space_group": "P-3m1", "property": "quasiparticle band gap", "method": {"name": "G₀W₀ from r²SCAN, without phonons or spin–orbit coupling, but for the values that name the coupling", "program": "dft", "known_error": "In our tests on nine chalcogenides, nitrides and silicides of early transition metals, G₀W₀ from r²SCAN missed the measured gap by 0.15 eV on average, and was usually too wide."}, "notes": ["For the gap with spin–orbit coupling, each band edge is moved as the coupling moves it in r²SCAN.", "The DFT code gives the quasiparticle levels, and our own scripts extrapolate them in plane waves and k-points and interpolate them onto a denser mesh of k-points.", "Coordinates of k are in the reciprocal axes of the conventional cell.", "The remaining notes are on the crystal's structure and ground state.", "A crystal with this formula and space group has been made, but this one began from another, predicted structure, and needn't have the same arrangement of atoms."], "caution": "The crystal's structure or ground state is in some doubt; see the notes after the results.", "values": {"band_gap_eV": 2.21, "gap_type": "indirect", "valence_top_at": "near k = (0.07, 0.02, 0)", "conduction_bottom_at": "L", "least_direct_gap_eV": 3.07, "least_direct_gap_at": "near k = (0, 0.29, 0.26)", "numerical_error_eV": 0.07, "quasiparticle_weight_at_valence_top": 0.76, "quasiparticle_weight_at_conduction_bottom": 0.78, "gap_between_the_same_states_in_r²SCAN_eV": 1.35, "gap_between_the_same_states_with_bare_exchange_eV": 7.9, "band_gap_with_spin_orbit_eV": 2.21, "valence_top_with_spin_orbit_at": "Γ", "least_direct_gap_with_spin_orbit_eV": 3.06}, "measured": ["Measured: band gap 2.0 eV (1T layered).", "Measured: band gap 1.96 eV (n-type)."], "structure": {"cell": {"a": 3.63, "c": 5.88}, "sites": [["Hf", "1a", 0, 0, 0], ["S", "2d", "1/3", "2/3", 0.2446]], "relaxed_in": "r²SCAN+rVV10", "starting_structure": "a guess, made by putting other elements into another crystal's structure, and relaxing or resizing it with learned potentials"}, "ground_state": {"method": "r²SCAN+rVV10", "program": "dft", "energy_above_hull_meV_per_atom": 0, "band_gap_eV": 1.33, "band_gap_with_spin_orbit_eV": 1.32, "magnetic_order": "none"}, "notes_on_the_results": {"notes": ["G₀W₀ starts from r²SCAN without rVV10, whose gap on this structure is 1.35 eV.", "On 240 k-points, with the screening and the empty bands cut off at 100 eV, G₀W₀'s gap is an unconverged 2.07 eV. Extrapolating the mesh, from 144 and 240 points, changes that by +0.04 eV. Extrapolating the basis, by runs with harder PAW files and cutoffs of up to 400 eV on a coarser mesh, and by a remainder that is fitted to higher cutoffs in small cells, changes it by +0.10 eV. An edge lies between the mesh's points, where the correction is interpolated. The numerical error is about ±0.07 eV, mostly from the basis.", "Spin–orbit coupling changes r²SCAN's gap by under 0.02 eV.", "The remaining notes are on the crystal's structure and ground state.", "The crystal's relaxation began in space group P-3m1 with 9 atoms in the primitive cell, and ended within 0.03 Å of a smaller cell in that group.", "Only estimates put some other structures of this formula higher, so one may still be lower. They rest on stored DFT results in the DFT code's r²SCAN, shifted by a fit to the scale of the DFT code's r²SCAN+rVV10. Only the shift depends on structures that a learned potential relaxed."]}, "run_times": {"this_property": ["G₀W₀@r²SCAN quasiparticle energies with their ground state, 6 runs (3 atoms): from 4 s (9 k-points, 171 bands, 100 eV screening cutoff) to 27 s (9 k-points, 1,238 bands, 400 eV screening cutoff) on 4 vCPUs (AMD EPYC), summing to 72 s.", "r²SCAN+rVV10 single point with band energies, 2 runs (3 atoms, 196 k-points): 5 s (bands at 2 k-points) and 6 s (bands at 48 k-points) on 4 vCPUs (AMD EPYC).", "r²SCAN single point, 2 runs (3 atoms): 4 s (196 k-points) and 5 s (700 k-points) on 4 vCPUs (AMD EPYC).", "r²SCAN single point with band energies, 3 runs (3 atoms, 196 k-points): from 5 s (bands at 2 k-points) to 6 s (bands at 61 k-points) on 4 vCPUs (AMD EPYC), summing to 17 s.", "r²SCAN+SOC single point with band energies (3 atoms, 196 k-points, with a search for the band edges over many further k-points): 9 s on 4 vCPUs (AMD EPYC).", "Together these used 7.9 vCPU-minutes."]}}